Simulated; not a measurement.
{"formula": "RbI", "space_group": "Fm-3m", "property": "the optical frequencies, with the atoms that move in each", "method": {"name": "lattice dynamics at Γ, starting from the crystal as relaxed in LDA", "program": "our DFT code", "run_in": "LDA", "as_run": ["Our DFT code calculated the vibrations at Γ by perturbation theory in LDA, for the relaxed crystal."], "in_general": "The harmonic frequencies at the zone centre of the primitive cell are calculated in the ground state's own method and magnetic order, for a metal or an insulator. They leave out the longitudinal shift, anharmonicity and the rest of the zone, so they can't show that a crystal is stable. Against 15 or more crystals' measurements, r²SCAN's and HSE06's highest frequency was typically 2 or 3% off, more if soft. Our DFT code gives the force constants, or VASP the forces on displaced atoms, from which our own scripts take them. The scripts impose the crystal's symmetry and the acoustic sum rule, and find the modes."}, "notes": ["Our DFT code calculated the vibrations at Γ by perturbation theory in LDA, for the relaxed crystal."], "values": {"lowest_optical_vibration_at_Γ_in_cm⁻¹": 85, "highest_vibration_at_Γ_without_the_longitudinal_shift_in_cm⁻¹": 85}, "structure": {"cell": {"a": 7.105}, "sites": [["Rb", "4a", 0, 0, 0], ["I", "4b", 0.5, 0.5, 0.5]], "relaxed_in": "LDA", "starting_structure": "a measured one from the Crystallography Open Database"}, "notes_on_the_results": {"notes": ["Optical vibrations at Γ in cm⁻¹: 85 (×3). Its kinetic energy is 60% Rb and 40% I. In a polar crystal these are the transverse frequencies.", "Each element's frequency in cm⁻¹, if one of its atoms moved in every primitive cell, all in step, with the other atoms held, as a root mean square over sites and directions: Rb 66 and I 54. The root mean square of all the frequencies at Γ, with the three acoustic ones as zero, is 60 cm⁻¹."]}, "run_times": {"this_calculation": ["Our DFT code, LDA DFPT Γ-point phonons with their ground state (2 atoms, 5×5×5 k-mesh): 7 s on 4 vCPUs (Intel Xeon)."]}}